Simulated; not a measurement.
{"material": "amorphous Ta₂O₅ on GaP", "family": "amorphous insulators on silicon, germanium and other cubic channels", "design": {"channel": "GaP", "host": "Ta", "guest": null, "share": 0.1, "nitrogen": 0}, "what": "one periodic stack of amorphous Ta₂O₅ and GaP(001), with two interfaces", "formula": "Ga48Ta32O92P40", "method": "A stack is periodic, with two abrupt interfaces on GaP(001), and has no native oxide, interlayer, hydrogen or fixed charge. Both of the channel's faces end in Ga. The insulator has just enough extra anions to take the electrons of the faces' cut bonds. The insulator was melted and quenched between the faces by the learned potential PET-MAD, with every mass set to 25 u, under restraints that keep the channel whole, its back bonds free of anions, the anions apart and the film unpolarised. Then r²SCAN relaxed it for up to about eight steps at one k-point, with the channel's inner planes held, and lined up the two sides by the potentials at their atoms. The insulator's edges are medians over 6 cells of the glass alone, which PET-MAD quenched and r²SCAN relaxed. They are from PBE0 with 1/ε∞ of exact exchange, in one snapshot of PET-MAD's zero-point and 300 K vibrations. The channel's edges are HSE06's at r²SCAN's lattice, with the valence edge raised as spin–orbit coupling raises r²SCAN's. The code is our DFT code, but for the channel's lattice and spin–orbit shift and the glass's ε∞, which are VASP's.", "check_against_measurements": {"summary": "This method failed its check, against internal photoemission from one group on 12 channels and photoemission from seven groups on silicon. Between channels, a change in the insulator's conduction edge over the channel's valence edge was 0.68 eV off (root mean square), where 0.5 was allowed and predicting no change gives 0.70. A change of insulator was 0.69 eV off for electrons, against 0.64, and 0.87 for holes, against 0.92. Without silica, both were about twice as far off as predicting no change. Against internal photoemission, the conduction edges of insulators other than silica lay 0.5 eV too low on silicon, on average, and 0.5 eV too high on germanium. Barriers for holes were 0.7 eV too high on average, and Al₂O₃'s and HfO₂'s on silicon 0.9 to 2.3 eV too high. Nine of the alloy channels weren't compared, SiGe among them. The channel's gap, which the barrier for electrons subtracts, is unchecked, as are the density, the permittivity and the bonds.", "properties": {}}, "caveats": ["The potential feels no long-range field, and it sets where the ions near the interface end up, and so the interface's dipole. Melting eight pairs again in r²SCAN moved their mean barriers by up to 0.7 eV, and the standard errors leave that out.", "A stack has a gap if r²SCAN gives it over 0.3 eV at its one k-point. The others are averaged in, and the mean is unsound if they are the majority.", "By our own rule, a cell is partly crystallised if its cations' strongest Bragg peak is over half a perfect crystal's. Glassy ones have 0.15 to 0.4 of it, and some lie between.", "The hybrid's gaps of these glasses can miss those of real films by about 2 eV either way. Silica's is 9.9 eV against a measured 8.9 (Afanas'ev and Stesmans, 2000)."], "this_stack": {"electron_barrier_ev": 0.541, "hole_barrier_ev": 2.901, "r2scan_gap_at_one_k_point_ev": 2.054}, "mean_of_all_stacks": {"electron_barrier_ev": 0.711, "hole_barrier_ev": 2.731, "percent_with_a_gap": 100.0}, "partly_crystallised": false, "strongest_bragg_peak_of_the_cations": 0.285, "mean_atom_of_the_channel_faces": {"bonds_to_insulator_anions": 2.0, "bonds_to_insulator_cations": 0.062, "bonds_along_the_face": 0.0, "share_with_under_four_bonds": 0.062}, "largest_force_left_ev_angstrom": 0.072, "quench_ps": 13.8, "structure_from_learned_potential": {"lattice_angstrom": [[10.9, 0.0, 0.0], [0.0, 10.9, 0.0], [0.0, 0.0, 31.518]], "sites_fractional": [["Ga", 0.0149, 0.0415, 0.4405], ["Ga", 0.2501, 0.2563, 0.4259], ["Ga", 0.9948, 0.4869, 0.4262], ["Ga", 0.2473, 0.7748, 0.4414], ["Ga", 0.4691, 0.9661, 0.43], ["Ga", 0.771, 0.2757, 0.4287], ["Ga", 0.4687, 0.4798, 0.4385], ["Ga", 0.7416, 0.7475, 0.4255], ["P", 0.1273, 0.3771, 0.3824], ["P", 0.3723, 0.1201, 0.3885], ["P", 0.1179, 0.8873, 0.3955], ["P", 0.3621, 0.6259, 0.3955], ["P", 0.6186, 0.383, 0.3918], ["P", 0.8727, 0.1237, 0.3904], ["P", 0.615, 0.8708, 0.3859], ["P", 0.8779, 0.6256, 0.3879], ["Ga", 0.9969, 0.2461, 0.3451], ["Ga", 0.2449, 0.998, 0.3467], ["Ga", 0.0037, 0.7567, 0.3476], ["Ga", 0.2548, 0.5059, 0.3453], ["Ga", 0.5009, 0.2497, 0.3472], ["Ga", 0.7476, 0.9979, 0.3466], ["Ga", 0.491, 0.7411, 0.3469], ["Ga", 0.7469, 0.5001, 0.3459], ["P", 0.125, 0.125, 0.3026], ["P", 0.375, 0.375, 0.3026], ["P", 0.125, 0.625, 0.3026], ["P", 0.375, 0.875, 0.3026], ["P", 0.625, 0.125, 0.3026], ["P", 0.875, 0.375, 0.3026], ["P", 0.625, 0.625, 0.3026], ["P", 0.875, 0.875, 0.3026], ["Ga", 0.0, 0.0, 0.2594], ["Ga", 0.25, 0.25, 0.2594], ["Ga", 0.0, 0.5, 0.2594], ["Ga", 0.25, 0.75, 0.2594], ["Ga", 0.5, 0.0, 0.2594], ["Ga", 0.75, 0.25, 0.2594], ["Ga", 0.5, 0.5, 0.2594], ["Ga", 0.75, 0.75, 0.2594], ["P", 0.125, 0.375, 0.2161], ["P", 0.375, 0.125, 0.2161], ["P", 0.125, 0.875, 0.2161], ["P", 0.375, 0.625, 0.2161], ["P", 0.625, 0.375, 0.2161], ["P", 0.875, 0.125, 0.2161], ["P", 0.625, 0.875, 0.2161], ["P", 0.875, 0.625, 0.2161], ["Ga", 0.0, 0.25, 0.1729], ["Ga", 0.25, 0.0, 0.1729], ["Ga", 0.0, 0.75, 0.1729], ["Ga", 0.25, 0.5, 0.1729], ["Ga", 0.5, 0.25, 0.1729], ["Ga", 0.75, 0.0, 0.1729], ["Ga", 0.5, 0.75, 0.1729], ["Ga", 0.75, 0.5, 0.1729], ["P", 0.125, 0.125, 0.1297], ["P", 0.375, 0.375, 0.1297], ["P", 0.125, 0.625, 0.1297], ["P", 0.375, 0.875, 0.1297], ["P", 0.625, 0.125, 0.1297], ["P", 0.875, 0.375, 0.1297], ["P", 0.625, 0.625, 0.1297], ["P", 0.875, 0.875, 0.1297], ["Ga", 0.0092, 0.9919, 0.0887], ["Ga", 0.2584, 0.2439, 0.0844], ["Ga", 0.0067, 0.4984, 0.0855], ["Ga", 0.2518, 0.7476, 0.0867], ["Ga", 0.4971, 0.0039, 0.0848], ["Ga", 0.7485, 0.2505, 0.089], ["Ga", 0.5083, 0.4963, 0.0884], ["Ga", 0.7502, 0.7458, 0.086], ["P", 0.1392, 0.3768, 0.0421], ["P", 0.3834, 0.125, 0.0373], ["P", 0.1388, 0.8821, 0.0443], ["P", 0.3861, 0.6209, 0.048], ["P", 0.6339, 0.3757, 0.0454], ["P", 0.8818, 0.1271, 0.0507], ["P", 0.6266, 0.8775, 0.0415], ["P", 0.8795, 0.625, 0.0413], ["Ga", 0.0122, 0.2408, 0.0073], ["Ga", 0.2454, 0.0208, 0.9879], ["Ga", 0.9911, 0.7784, 0.006], ["Ga", 0.2987, 0.4752, 0.0016], ["Ga", 0.5123, 0.2661, 0.9961], ["Ga", 0.7871, 0.9841, 0.0102], ["Ga", 0.4871, 0.7573, 0.003], ["Ga", 0.7858, 0.4657, 0.0031], ["O", 0.8191, 0.855, 0.46], ["O", 0.8967, 0.2275, 0.6121], ["O", 0.2025, 0.3189, 0.5269], ["Ta", 0.246, 0.7498, 0.9414], ["O", 0.0576, 0.6746, 0.5879], ["O", 0.1535, 0.9141, 0.9486], ["O", 0.4554, 0.2328, 0.5237], ["Ta", 0.2748, 0.6698, 0.8481], ["O", 0.3202, 0.1039, 0.9402], ["Ta", 0.6059, 0.1483, 0.5132], ["O", 0.0783, 0.1844, 0.7258], ["O", 0.9018, 0.9049, 0.9789], ["Ta", 0.0711, 0.4037, 0.8652], ["Ta", 0.6514, 0.6232, 0.5187], ["O", 0.4368, 0.2506, 0.8761], ["O", 0.9155, 0.9536, 0.5741], ["O", 0.6894, 0.8072, 0.7978], ["Ta", 0.553, 0.354, 0.8531], ["O", 0.7362, 0.3097, 0.7301], ["Ta", 0.7289, 0.4801, 0.7171], ["O", 0.274, 0.541, 0.5434], ["O", 0.3483, 0.5045, 0.659], ["O", 0.0582, 0.0379, 0.6491], ["Ta", 0.9678, 0.7115, 0.9023], ["O", 0.6491, 0.2251, 0.9613], ["Ta", 0.7901, 0.3487, 0.5771], ["O", 0.8612, 0.5411, 0.686], ["O", 0.9499, 0.8837, 0.8921], ["O", 0.4949, 0.4972, 0.4979], ["O", 0.2283, 0.509, 0.8495], ["O", 0.0752, 0.487, 0.4795], ["Ta", 0.5175, 0.4346, 0.6338], ["O", 0.1116, 0.09, 0.8871], ["Ta", 0.5785, 0.6507, 0.8024], ["O", 0.2808, 0.6887, 0.7217], ["O", 0.248, 0.5961, 0.9651], ["O", 0.1899, 0.314, 0.8952], ["O", 0.5132, 0.7097, 0.747], ["O", 0.4974, 0.0684, 0.6135], ["O", 0.8692, 0.1224, 0.9311], ["O", 0.9656, 0.0071, 0.4944], ["O", 0.264, 0.1669, 0.6532], ["O", 0.1539, 0.0261, 0.7973], ["O", 0.0448, 0.702, 0.9556], ["O", 0.9303, 0.3121, 0.5367], ["O", 0.2957, 0.1477, 0.7409], ["Ta", 0.9177, 0.0632, 0.6185], ["Ta", 0.7179, 0.8588, 0.66], ["O", 0.735, 0.4653, 0.9461], ["O", 0.6413, 0.6641, 0.8601], ["O", 0.5393, 0.4743, 0.8977], ["O", 0.6142, 0.8479, 0.612], ["O", 0.5854, 0.5103, 0.6895], ["Ta", 0.8369, 0.9049, 0.5165], ["O", 0.3472, 0.9783, 0.6886], ["O", 0.7874, 0.0145, 0.6545], ["O", 0.5698, 0.6826, 0.9593], ["O", 0.5199, 0.0621, 0.7836], ["O", 0.9608, 0.8539, 0.7888], ["O", 0.3727, 0.8649, 0.4592], ["O", 0.5704, 0.1271, 0.7056], ["Ta", 0.1337, 0.8762, 0.7736], ["Ta", 0.1835, 0.0709, 0.6927], ["O", 0.4083, 0.761, 0.6556], ["O", 0.3074, 0.7812, 0.5762], ["Ta", 0.7886, 0.2796, 0.93], ["O", 0.8106, 0.8185, 0.7138], ["O", 0.6628, 0.635, 0.4605], ["O", 0.8308, 0.7399, 0.6358], ["O", 0.6828, 0.3878, 0.6246], ["Ta", 0.4194, 0.8135, 0.7126], ["O", 0.3563, 0.8413, 0.9784], ["O", 0.9092, 0.354, 0.45], ["O", 0.7195, 0.4775, 0.5423], ["O", 0.582, 0.8796, 0.6962], ["O", 0.7035, 0.9988, 0.5283], ["O", 0.7007, 0.2457, 0.4801], ["O", 0.3457, 0.3645, 0.4584], ["O", 0.996, 0.5682, 0.8695], ["O", 0.6904, 0.2175, 0.5642], ["O", 0.5397, 0.6025, 0.6098], ["Ta", 0.2361, 0.5423, 0.698], ["O", 0.8876, 0.3355, 0.9822], ["O", 0.6042, 0.2712, 0.8009], ["O", 0.4217, 0.7098, 0.8206], ["O", 0.0929, 0.5763, 0.6689], ["O", 0.2847, 0.222, 0.8132], ["Ta", 0.1735, 0.2662, 0.768], ["O", 0.3283, 0.8961, 0.7652], ["Ta", 0.9483, 0.61, 0.6338], ["Ta", 0.0135, 0.0166, 0.9269], ["O", 0.1123, 0.189, 0.4583], ["O", 0.5424, 0.0531, 0.4709], ["O", 0.1747, 0.7305, 0.8031], ["O", 0.1208, 0.9104, 0.7158], ["O", 0.5264, 0.7259, 0.5394], ["O", 0.8096, 0.679, 0.92], ["O", 0.0616, 0.3304, 0.8103], ["O", 0.777, 0.056, 0.7661], ["Ta", 0.3706, 0.3849, 0.5252], ["O", 0.2174, 0.4137, 0.7401], ["O", 0.3655, 0.7142, 0.9006], ["O", 0.5215, 0.4893, 0.8145], ["O", 0.9398, 0.3415, 0.8955], ["O", 0.4383, 0.398, 0.5813], ["O", 0.0868, 0.1167, 0.9769], ["Ta", 0.646, 0.6, 0.9163], ["O", 0.7141, 0.5668, 0.7673], ["O", 0.7804, 0.7357, 0.5324], ["O", 0.4014, 0.3725, 0.9756], ["O", 0.3445, 0.0235, 0.8532], ["O", 0.1508, 0.7479, 0.8858], ["O", 0.904, 0.4808, 0.6028], ["Ta", 0.8055, 0.8842, 0.7672], ["Ta", 0.3542, 0.0534, 0.7945], ["Ta", 0.4411, 0.1229, 0.6615], ["O", 0.466, 0.296, 0.6627], ["Ta", 0.2843, 0.1622, 0.888], ["O", 0.1665, 0.7395, 0.4937], ["Ta", 0.0509, 0.3248, 0.4966], ["Ta", 0.6483, 0.1705, 0.7553], ["O", 0.7043, 0.3039, 0.8777], ["Ta", 0.1918, 0.6839, 0.5484], ["Ta", 0.4748, 0.7523, 0.5982]]}, "structure_after_r2scan": {"lattice_angstrom": [[10.9, 0.0, 0.0], [0.0, 10.9, 0.0], [0.0, 0.0, 31.518]], "sites_fractional": [["Ga", 0.0143, 0.0404, 0.4391], ["Ga", 0.2475, 0.2579, 0.4241], ["Ga", 0.9942, 0.4894, 0.4257], ["Ga", 0.248, 0.7782, 0.4406], ["Ga", 0.4689, 0.9674, 0.4278], ["Ga", 0.7701, 0.2755, 0.4271], ["Ga", 0.472, 0.4843, 0.4359], ["Ga", 0.7399, 0.7525, 0.4245], ["P", 0.1254, 0.3802, 0.3813], ["P", 0.371, 0.1218, 0.3876], ["P", 0.1179, 0.8888, 0.3947], ["P", 0.3616, 0.6289, 0.3948], ["P", 0.6187, 0.3837, 0.3905], ["P", 0.8714, 0.1227, 0.3896], ["P", 0.6138, 0.8723, 0.384], ["P", 0.877, 0.6283, 0.3881], ["Ga", 0.996, 0.2459, 0.3448], ["Ga", 0.2452, 0.9981, 0.346], ["Ga", 0.0042, 0.757, 0.3472], ["Ga", 0.2556, 0.507, 0.3448], ["Ga", 0.5008, 0.2498, 0.3465], ["Ga", 0.7478, 0.998, 0.3457], ["Ga", 0.4905, 0.7409, 0.346], ["Ga", 0.7481, 0.5012, 0.3456], ["P", 0.125, 0.125, 0.3026], ["P", 0.375, 0.375, 0.3026], ["P", 0.125, 0.625, 0.3026], ["P", 0.375, 0.875, 0.3026], ["P", 0.625, 0.125, 0.3026], ["P", 0.875, 0.375, 0.3026], ["P", 0.625, 0.625, 0.3026], ["P", 0.875, 0.875, 0.3026], ["Ga", 0.0, 0.0, 0.2594], ["Ga", 0.25, 0.25, 0.2594], ["Ga", 0.0, 0.5, 0.2594], ["Ga", 0.25, 0.75, 0.2594], ["Ga", 0.5, 0.0, 0.2594], ["Ga", 0.75, 0.25, 0.2594], ["Ga", 0.5, 0.5, 0.2594], ["Ga", 0.75, 0.75, 0.2594], ["P", 0.125, 0.375, 0.2161], ["P", 0.375, 0.125, 0.2161], ["P", 0.125, 0.875, 0.2161], ["P", 0.375, 0.625, 0.2161], ["P", 0.625, 0.375, 0.2161], ["P", 0.875, 0.125, 0.2161], ["P", 0.625, 0.875, 0.2161], ["P", 0.875, 0.625, 0.2161], ["Ga", 0.0, 0.25, 0.1729], ["Ga", 0.25, 0.0, 0.1729], ["Ga", 0.0, 0.75, 0.1729], ["Ga", 0.25, 0.5, 0.1729], ["Ga", 0.5, 0.25, 0.1729], ["Ga", 0.75, 0.0, 0.1729], ["Ga", 0.5, 0.75, 0.1729], ["Ga", 0.75, 0.5, 0.1729], ["P", 0.125, 0.125, 0.1297], ["P", 0.375, 0.375, 0.1297], ["P", 0.125, 0.625, 0.1297], ["P", 0.375, 0.875, 0.1297], ["P", 0.625, 0.125, 0.1297], ["P", 0.875, 0.375, 0.1297], ["P", 0.625, 0.625, 0.1297], ["P", 0.875, 0.875, 0.1297], ["Ga", 0.0077, 0.9925, 0.0886], ["Ga", 0.257, 0.2443, 0.0844], ["Ga", 0.0059, 0.4976, 0.0854], ["Ga", 0.2518, 0.7476, 0.0867], ["Ga", 0.4974, 0.0027, 0.0847], ["Ga", 0.748, 0.2503, 0.0889], ["Ga", 0.507, 0.497, 0.0883], ["Ga", 0.7491, 0.746, 0.0857], ["P", 0.136, 0.3749, 0.0412], ["P", 0.3794, 0.1218, 0.0371], ["P", 0.1359, 0.8798, 0.0434], ["P", 0.3831, 0.6193, 0.0471], ["P", 0.6306, 0.3738, 0.045], ["P", 0.8785, 0.1245, 0.0501], ["P", 0.6242, 0.8746, 0.0403], ["P", 0.8763, 0.6217, 0.0407], ["Ga", 0.0088, 0.2366, 0.0066], ["Ga", 0.2386, 0.0142, 0.988], ["Ga", 0.9877, 0.7743, 0.0052], ["Ga", 0.2955, 0.4727, 0.0011], ["Ga", 0.5063, 0.263, 0.9969], ["Ga", 0.7842, 0.9822, 0.0087], ["Ga", 0.4842, 0.7532, 0.0014], ["Ga", 0.7823, 0.4614, 0.0022], ["O", 0.8163, 0.8631, 0.4579], ["O", 0.8785, 0.2199, 0.6104], ["O", 0.2002, 0.317, 0.5237], ["Ta", 0.2425, 0.7436, 0.9394], ["O", 0.0609, 0.6604, 0.5869], ["O", 0.1479, 0.9071, 0.9474], ["O", 0.4507, 0.2302, 0.5189], ["Ta", 0.2677, 0.6541, 0.8466], ["O", 0.3124, 0.0976, 0.94], ["Ta", 0.6049, 0.1512, 0.5097], ["O", 0.0703, 0.1776, 0.726], ["O", 0.9, 0.9016, 0.978], ["Ta", 0.0613, 0.3933, 0.8655], ["Ta", 0.647, 0.6262, 0.5167], ["O", 0.4275, 0.2399, 0.8739], ["O", 0.9142, 0.9531, 0.5731], ["O", 0.6811, 0.7907, 0.7984], ["Ta", 0.5491, 0.3381, 0.8524], ["O", 0.7292, 0.2889, 0.7281], ["Ta", 0.7241, 0.459, 0.7146], ["O", 0.2721, 0.5424, 0.536], ["O", 0.349, 0.4631, 0.662], ["O", 0.0582, 0.0448, 0.6484], ["Ta", 0.9627, 0.7047, 0.9015], ["O", 0.6418, 0.2181, 0.9616], ["Ta", 0.7844, 0.3483, 0.5732], ["O", 0.8541, 0.5202, 0.6826], ["O", 0.9444, 0.8764, 0.8916], ["O", 0.4956, 0.4989, 0.495], ["O", 0.223, 0.4939, 0.8485], ["O", 0.0693, 0.4874, 0.4796], ["Ta", 0.5098, 0.4289, 0.6286], ["O", 0.1038, 0.0816, 0.8861], ["Ta", 0.5742, 0.6316, 0.8004], ["O", 0.2798, 0.6747, 0.7198], ["O", 0.2425, 0.5918, 0.9638], ["O", 0.182, 0.3058, 0.8958], ["O", 0.5119, 0.6962, 0.745], ["O", 0.4587, 0.9747, 0.6123], ["O", 0.8615, 0.1131, 0.9315], ["O", 0.966, 0.0083, 0.4933], ["O", 0.27, 0.1549, 0.6533], ["O", 0.1462, 0.9981, 0.7997], ["O", 0.0375, 0.6952, 0.9545], ["O", 0.9251, 0.3037, 0.5341], ["O", 0.2816, 0.1369, 0.743], ["Ta", 0.9137, 0.0593, 0.6182], ["Ta", 0.7254, 0.8406, 0.6609], ["O", 0.7283, 0.4569, 0.945], ["O", 0.6352, 0.6447, 0.8576], ["O", 0.5351, 0.4607, 0.8957], ["O", 0.6349, 0.8174, 0.6124], ["O", 0.5771, 0.4791, 0.6882], ["Ta", 0.8357, 0.9076, 0.515], ["O", 0.3416, 0.9705, 0.6906], ["O", 0.7898, 0.9989, 0.6554], ["O", 0.5646, 0.6742, 0.9577], ["O", 0.5035, 0.0449, 0.7798], ["O", 0.9525, 0.8395, 0.787], ["O", 0.3736, 0.8686, 0.4584], ["O", 0.5453, 0.1237, 0.7018], ["Ta", 0.1255, 0.8551, 0.772], ["Ta", 0.1794, 0.0631, 0.6938], ["O", 0.3995, 0.7575, 0.6563], ["O", 0.3025, 0.7801, 0.5737], ["Ta", 0.7805, 0.2692, 0.9307], ["O", 0.8003, 0.7874, 0.7158], ["O", 0.6543, 0.6434, 0.4585], ["O", 0.8519, 0.7322, 0.6375], ["O", 0.6794, 0.4051, 0.6188], ["Ta", 0.4182, 0.8054, 0.7126], ["O", 0.3535, 0.8351, 0.9756], ["O", 0.9103, 0.3524, 0.4471], ["O", 0.7218, 0.4802, 0.5379], ["O", 0.5808, 0.8712, 0.6946], ["O", 0.7024, 0.0028, 0.5269], ["O", 0.7013, 0.254, 0.4793], ["O", 0.3451, 0.3693, 0.4546], ["O", 0.9921, 0.5577, 0.8694], ["O", 0.6759, 0.2209, 0.5631], ["O", 0.5069, 0.6031, 0.6111], ["Ta", 0.2379, 0.5248, 0.6985], ["O", 0.8828, 0.3302, 0.9811], ["O", 0.5959, 0.2492, 0.7994], ["O", 0.4143, 0.6858, 0.8174], ["O", 0.0956, 0.5539, 0.6682], ["O", 0.2649, 0.2038, 0.8148], ["Ta", 0.161, 0.2592, 0.7691], ["O", 0.3194, 0.8784, 0.7651], ["Ta", 0.9549, 0.5933, 0.6325], ["Ta", 0.0071, 0.0084, 0.927], ["O", 0.1105, 0.1884, 0.456], ["O", 0.5539, 0.0573, 0.4651], ["O", 0.1656, 0.7081, 0.8003], ["O", 0.1144, 0.9051, 0.7147], ["O", 0.5269, 0.7281, 0.5412], ["O", 0.8027, 0.6701, 0.9168], ["O", 0.0465, 0.3217, 0.8102], ["O", 0.7592, 0.0362, 0.7606], ["Ta", 0.3664, 0.3848, 0.5202], ["O", 0.2132, 0.4053, 0.7428], ["O", 0.3601, 0.7043, 0.898], ["O", 0.5198, 0.4689, 0.8118], ["O", 0.9305, 0.331, 0.895], ["O", 0.4342, 0.4056, 0.5749], ["O", 0.0807, 0.1108, 0.9758], ["Ta", 0.6394, 0.5891, 0.9151], ["O", 0.7078, 0.5489, 0.7643], ["O", 0.7785, 0.7377, 0.5288], ["O", 0.3977, 0.3697, 0.9749], ["O", 0.3394, 0.0125, 0.8539], ["O", 0.1452, 0.7387, 0.8836], ["O", 0.9071, 0.4683, 0.5996], ["Ta", 0.7947, 0.8666, 0.7668], ["Ta", 0.34, 0.0371, 0.7951], ["Ta", 0.4365, 0.0941, 0.6528], ["O", 0.4862, 0.2523, 0.6352], ["Ta", 0.2742, 0.1534, 0.8878], ["O", 0.161, 0.7451, 0.4916], ["Ta", 0.0466, 0.3225, 0.4944], ["Ta", 0.6322, 0.1537, 0.7521], ["O", 0.699, 0.2868, 0.877], ["Ta", 0.189, 0.6822, 0.5453], ["Ta", 0.4677, 0.7677, 0.5985]]}, "definitions": "The barrier for holes is the channel's valence edge less the insulator's, and that for electrons is the insulator's conduction edge less the channel's. By our own rule, the glass's valence edge passes over one filled level for every 20 anions, which in oxides usually puts it 0.2 to 0.7 eV under the highest, and with nitrogen can put it further. Its conduction edge passes over up to as many empty levels that are spread over fewer than ten atoms.", "run_times": ["r²SCAN and HSE06 on the channel's crystal in our DFT code (8 atoms): 15 s on 16 vCPUs (AMD EPYC).", "melt, quench and vibrations of the glass with PET-MAD, 6 runs (98 atoms): 900 to 1,981 s each on 4 vCPUs (AMD EPYC, Intel Xeon).", "r²SCAN relaxation of the glass in our DFT code, 6 runs (98 atoms): 135 to 507 s each on 16 vCPUs (AMD EPYC, Intel Xeon).", "levels of the glass in our DFT code, once with HSE06 and twice with dielectric-dependent PBE0, 6 runs (98 atoms): 205 to 414 s each on 16 vCPUs (AMD EPYC).", "melt and quench of the insulator on the channel with PET-MAD, 10 runs (212 atoms): 488 to 17,994 s each on 16 vCPUs (AMD EPYC, Intel Xeon).", "r²SCAN relaxation of the stack in our DFT code, 10 runs (212 atoms): 161 to 490 s each on 16 vCPUs (AMD EPYC, Intel Xeon)."]}